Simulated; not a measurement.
{"formula": "AgMgF6", "space_group": "P-1", "property": "band gap", "method": {"name": "HSE06, without phonons or spin–orbit coupling", "program": "dft", "known_error": "We have no test on such magnets, and in our tests on 44 magnetic insulators of 3d metals HSE06 missed the measured gap by 0.7 eV on average."}, "notes": ["Whether the gap is direct is judged in the zone of the magnetic cell, which is twice as large as the crystal's primitive cell and folds its bands.", "The remaining notes are on the crystal's structure and ground state.", "r²SCAN can choose the wrong magnetic order, or give one to a crystal that really has none."], "caution": "The crystal's structure or ground state is in some doubt; see the notes after the results.", "values": {"band_gap_eV": 2.1, "gap_type": "direct", "least_direct_gap_eV": 2.1, "sizes_of_the_largest_moments_within_atomic_spheres_μB": {"Ag": 0.41, "F": 0.22}}, "structure": {"cell": {"a": 4.933, "b": 4.966, "c": 5.364, "alpha": 64.53, "beta": 62.91, "gamma": 61.71}, "sites": [["Ag", "1a", 0, 0, 0], ["Mg", "1h", 0.5, 0.5, 0.5], ["F", "2i", 0.0934, 0.7613, 0.7493], ["F", "2i", 0.2545, 0.5936, 0.2582], ["F", "2i", 0.3886, 0.1028, 0.7552]], "relaxed_in": "r²SCAN", "starting_structure": "a calculated one from the Alexandria database"}, "ground_state": {"method": "r²SCAN", "program": "dft", "energy_above_hull_meV_per_atom": 32, "band_gap_eV": 0.64, "magnetic_order": "antiferromagnetic", "kind_of_order_is_decided_in_this_method": false}, "notes_on_the_results": {"notes": ["The remaining notes are on the crystal's structure and ground state.", "The magnetic order is undecided, since the lowest states are too close to rank with confidence.", "The gap depends on the order: in r²SCAN and on the same k-points, another state, with a net moment of 1.0 μB per formula unit, has a gap that is 0.05 eV narrower."]}, "run_times": {"this_property": ["HSE06 single point with band energies (16 atoms, 48 k-points, bands at 5 k-points, spin-polarised): 53 s on 16 vCPUs (AMD EPYC)."]}}